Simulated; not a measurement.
{"series": "Guests put into the same voids of amorphous Ti₃₅Al₁₅N₅₀, in which only the guest changes", "guest": "Sn", "host": "amorphous Ti₃₅Al₁₅N₅₀", "what": "One extra Sn atom, put in turn into each cell's roomiest void and the roomiest that lies 4.5 Å or more from that, and the lowest way that was found out of the place in which it comes to rest. That can be the site of a host atom, which it has pushed away. These are single hops, often uphill or with neighbours moving too, and not a path across the film.", "method": "Plane-wave PAW DFT in our DFT code, in neutral cells at the host's own lattice, with a Gaussian smearing of 0.1 eV and no vibrational terms. r²SCAN relaxed the atoms to about 0.025 eV/Å, and ran climbing-image elastic bands to 0.06, at the one k-point (¼, ¼, ¼) and without the program's default test that a top has only one unstable direction. Its energies are single points with a search for lower electronic states, on a shifted 2×2×2 mesh, with a smooth cutoff centred on 510 eV, and are extrapolated to no smearing. PBEsol and RPBE have the same structures, scaled to the host's volume in that functional, with no relaxation or search of their own, so a very low barrier can come out negative. They start from r²SCAN's state, or for a foreign guest from V to Ni afresh, with a moment on it.", "search": "The learned potential PET-MAD-S 1.6 let the guest fall, up to six times, to any lower state that it found within 2 Å or behind a barrier under 0.3 eV. It then pulled it in up to 16 directions until it rested in a well 2 Å or more away, and relaxed up to six of those paths. r²SCAN ran up to four of the lowest. From r²SCAN's start, another learned potential then made bands to up to 32 points around the guest, and r²SCAN ran up to three of the lowest. Where r²SCAN met a lower start, both searches proposed again from there, for up to six rounds in all. r²SCAN's lowest band from the last start that moves the guest 1.8 Å or more is given, with any that ends in a well preferred.", "definitions": "The solution energy is the cell's with the guest, less the host's and that of an atom of the guest's element. Where the host relaxed to a lower state once the guest was taken out, that state is the reference (host_settled_by_eV). The barrier is the path's top over its start, and the top over the element is the sum of those two. Any settling of the glass along the path counts in its top and end. An element's reference is its crystal, relaxed in each functional: white (β) Sn. A rate is (kT/h) exp(−barrier/kT), with that prefactor assumed, for a guest that is already at the start. It ignores the hop back, and so is no rate of diffusion. Neighbours lie within 0.45 Å of the sum of the two covalent radii. Charges and volumes are Bader's, and are null where the program warned of unstable basins at or beside the guest, and for Be, whose charges proved erratic. Moments are Hirshfeld's, and in a host that is otherwise no magnet a small one on the cell alone may be an artefact. atoms_near lists those within 3.6 Å of the guest, by their x, y and z from it in Å. band is at the one k-point, and gives each image's distance of the guest from its start in Å, and its energy in eV. Of the other bands, an unfinished one was usually stopped as too high, so its top is no saddle, and one to no well ends under 0.05 eV below its top. band's_warnings are the program's own codes. estimated_change_at_a_relaxed_volume_eV comes from the pressures and the bulk modulus, and isn't included in any value.", "lab_check": "This missed its check. It rests on three loose measurements of Cu's activation energy, with a mark of 25% on average. The last probably includes the energy of solution, and our mean top over the element is 58% under it. We found no value that we could use for amorphous Ta–N, Ta–Si–N, Ti–Si–N, W–N or a carbide. In 32 scored cases in metallic glasses the same barrier was on average 53% off, and too low in all. So these single hops' barriers and rates shouldn't be taken for those of long-range diffusion. No solution energy was checked.", "known_errors": "Sites differ, so in nitrides and carbides a case's mean solution energy has a standard error of about 0.24 eV (34% of its typical size), and its mean barrier one of 0.23 eV (18%). In other hosts those are 0.16 eV (26%) and 0.18 eV (16%). A missed path leaves a barrier too high, and a missed site leaves a solution energy too high and usually its barrier too low. A settling of the glass that no run exposed counts as binding, and leaves a solution energy too low. The later rounds of the search lowered the first round's top by over 0.1 eV in 161 of 791 voids. In 5% of hops the motion across the top is chiefly the host's, so the barrier of the guest's own step may differ. In 15 cases, a search twice as hard from another seed moved 90 solution energies by a mean of 0.24 eV (31% of their mean size): 22 down and 14 up by over 0.1 eV, and at worst by 2.0. It moved 88 barriers by a mean of 0.29 eV (22% of their mean size): 22 down and 24 up by over 0.1 eV, and at worst by 2.5. It moved those 15 cases' mean barriers by a mean of 0.16 eV (12% of their mean size). Going from the one k-point to the mesh moved 1309 barriers of voids and vacancies by a mean of 0.05 eV (5% of their mean size), and a 3×3×3 mesh then moved 16 voids' barriers by a mean of 0.02 eV (1% of their mean size). VASP's r²SCAN, on the same structures, differed from 23 barriers by a mean of 0.005 eV (0.5% of their mean size). The test of a top's order left 13 voids' barriers unchanged, 12 of them in metallic glasses. Three more, in trial cells of nitrides, gave no comparison, as the repeat found a lower start. No larger cell was tried.", "the_host": {"cells": "3 periodic cells with no surface, chosen from four or five for a low energy and no strong Bragg peak, though so small a cell can be partly ordered or demixed. Learned potentials quenched them from the melt (NEP89, under 1 GPa, at about 400 K/ps; PET-MAD-S 1.6 at about 200 K/ps), with springs to keep hot anions from pairing. The learned PET-MAD-S 1.6 annealed each briefly and kept whichever of 430 or more local disturbances, swaps of unlike atoms among them, lowered it, and r²SCAN relaxed it to about zero stress. Such a glass can still settle further, and a deposited film can be more porous, less pure or crystalline.", "atoms_in_a_cell": {"Al": 18, "N": 60, "Ti": 42}, "in_r²SCAN_without_spin": {"density_g_cm3": 4.16, "one_cell's_rough_bulk_modulus_GPa": 170, "states_at_the_Fermi_level_per_eV_and_atom": 0.29, "mean_Bader_charges_e": {"Al": 2.34, "N": -1.94, "Ti": 1.77}}}, "over_the_voids": {"solution_energy_eV": {"count": 6, "r²SCAN's_range": [3.63], "r²SCAN's_standard_error": 0.58, "methods'_agreement_beyond_0.05_eV": {"on_each_member's_sign": {"agree": 6, "disagree": 0}, "on_each_pair's_order": {"agree": 13, "disagree": 1, "too_close_to_tell": 1}}}, "barrier_eV": {"count": 6, "r²SCAN's_range": [0.49, 4.03], "r²SCAN's_standard_error": 0.5, "methods'_agreement_beyond_0.05_eV": {"on_each_member's_sign": {"agree": 6, "disagree": 0}, "on_each_pair's_order": {"agree": 13, "disagree": 0, "too_close_to_tell": 2}}}, "top_over_the_element_eV": {"count": 6, "r²SCAN's_range": [1.63, 7.66], "r²SCAN's_standard_error": 0.95, "methods'_agreement_beyond_0.05_eV": {"on_each_member's_sign": {"agree": 6, "disagree": 0}, "on_each_pair's_order": {"agree": 14, "disagree": 1}}}}, "voids": [{"cell": 1, "doubts": ["Some of these results are doubtful; see the notes after them."], "solution_energy_eV": {"r²SCAN": 1.69, "PBEsol": 1.0, "RPBE": 1.75}, "barrier_eV": {"r²SCAN": 0.49, "PBEsol": 0.35, "RPBE": 0.33}, "top_over_the_element_eV": {"r²SCAN": 2.18, "PBEsol": 1.35, "RPBE": 2.08}, "end_over_start_eV": {"r²SCAN": -0.51, "PBEsol": -0.89, "RPBE": -0.53}, "log10_of_the_hop's_rate_per_s": {"100 °C": {"r²SCAN": 6.3, "PBEsol": 8.1, "RPBE": 8.5, "spread": 2.2}, "400 °C": {"r²SCAN": 9.5, "PBEsol": 10.5, "RPBE": 10.7, "spread": 1.2}}, "in_r²SCAN": {"start's_distance_from_the_void_Å": 3.1, "at_the_start": {"neighbours": {"Al": {"count": 2, "shortest_Å": 2.9, "mean_Å": 2.95}, "N": {"count": 3, "shortest_Å": 2.09, "mean_Å": 2.21}, "Ti": {"count": 3, "shortest_Å": 2.72, "mean_Å": 2.83}}, "charge_e": 1.04, "volume_Å³": 17.6, "moment_μB": 0.0, "cell's_moment_μB": 0.1}, "host_atoms_displaced_over_1_Å_at_the_start": {"Al": 1, "N": 3, "Ti": 1}, "rise_in_the_cell's_pressure_on_insertion_GPa": 0.96, "estimated_change_at_a_relaxed_volume_eV": {"solution_energy": -0.05, "barrier": -0.05}, "at_the_top": {"neighbours": {"Al": {"count": 3, "shortest_Å": 2.91, "mean_Å": 2.98}, "N": {"count": 3, "shortest_Å": 2.09, "mean_Å": 2.17}, "Ti": {"count": 3, "shortest_Å": 2.75, "mean_Å": 2.85}}, "charge_e": 1.1, "volume_Å³": 17.5, "moment_μB": 0.0, "cell's_moment_μB": 0.0}, "moving_most_across_the_top": "Ti, 4.3 Å from the guest", "at_the_end": {"neighbours": {"N": {"count": 2, "shortest_Å": 2.1, "mean_Å": 2.18}, "Ti": {"count": 6, "shortest_Å": 2.86, "mean_Å": 3.12}}, "charge_e": 0.75, "volume_Å³": 21.8, "moment_μB": 0.0}, "jump_Å": 2.52, "neighbours_left_behind": 5, "other_atoms_that_moved_over_1_Å": ["Ti 1.5"], "band": [[0.0, 0.0], [0.0, 0.48], [0.1, 0.2], [0.2, 0.03], [0.5, 0.35], [1.1, 0.41], [1.5, 0.23], [1.6, 0.16], [1.8, 0.21], [2.1, -0.27], [2.5, -0.51]], "other_bands'_tops_eV": ["0.87", "3.30 (unfinished)"], "moved_with_spin": false, "rise_in_the_cell's_pressure_from_start_to_top_GPa": 0.6}, "notes_on_the_results": {"doubts": ["The motion across the top is chiefly that of other atoms, so the barrier of the hopping atom's own step may differ."]}}, {"cell": 1, "solution_energy_eV": {"PBEsol": 1.4, "RPBE": 1.72}, "barrier_eV": {"r²SCAN": 1.17, "PBEsol": 1.05, "RPBE": 1.11}, "top_over_the_element_eV": {"r²SCAN": 2.88, "PBEsol": 2.45, "RPBE": 2.83}, "end_over_start_eV": {"r²SCAN": 0.89, "PBEsol": 0.81, "RPBE": 0.87}, "log10_of_the_hop's_rate_per_s": {"100 °C": {"r²SCAN": -2.9, "PBEsol": -1.3, "RPBE": -2.1, "spread": 1.6}, "400 °C": {"r²SCAN": 4.4, "PBEsol": 5.3, "RPBE": 4.8, "spread": 0.9}}, "in_r²SCAN": {"start's_distance_from_the_void_Å": 0.8, "at_the_start": {"neighbours": {"Al": {"count": 2, "shortest_Å": 2.53, "mean_Å": 2.69}, "N": {"count": 3, "shortest_Å": 2.2, "mean_Å": 2.33}, "Ti": {"count": 3, "shortest_Å": 2.78, "mean_Å": 3.01}}, "charge_e": 0.08, "volume_Å³": 23.6, "moment_μB": 0.0}, "host_atoms_displaced_over_1_Å_at_the_start": {}, "rise_in_the_cell's_pressure_on_insertion_GPa": 2.52, "estimated_change_at_a_relaxed_volume_eV": {"solution_energy": -0.22, "barrier": 0.09}, "at_the_top": {"neighbours": {"Al": {"count": 2, "shortest_Å": 2.67, "mean_Å": 2.85}, "N": {"count": 3, "shortest_Å": 2.16, "mean_Å": 2.39}, "Ti": {"count": 5, "shortest_Å": 2.51, "mean_Å": 2.92}}, "charge_e": 0.28, "volume_Å³": 20.7, "moment_μB": 0.0, "atoms_near": "N -1.20 1.79 0.13; N -2.16 -0.65 1.10; N 1.58 1.75 -0.86; Ti -1.25 -2.17 -0.21; Ti 2.15 0.92 1.04; Al -0.40 2.17 -1.51; N -1.21 0.82 -2.50; Ti 1.46 -2.30 1.03; Al -2.86 0.93 0.32; N 2.21 -0.74 2.04; Al 1.49 -2.08 -1.92; Ti -0.62 -0.99 -3.04; Ti 2.89 0.10 -1.66; N 0.46 -3.32 -0.51; Al -1.65 -0.71 2.98; N 1.00 1.49 3.03; N -2.03 -2.19 -1.94"}, "moving_most_across_the_top": "the guest", "at_the_end": {"neighbours": {"Al": {"count": 2, "shortest_Å": 2.87, "mean_Å": 2.91}, "N": {"count": 2, "shortest_Å": 2.22, "mean_Å": 2.25}, "Ti": {"count": 5, "shortest_Å": 2.62, "mean_Å": 2.85}}, "charge_e": 0.21, "volume_Å³": 21.5, "moment_μB": 0.0}, "jump_Å": 2.12, "neighbours_left_behind": 4, "other_atoms_that_moved_over_1_Å": ["Al 1.2"], "band": [[0.0, 0.0], [0.1, 0.18], [0.3, 0.88], [0.4, 0.61], [0.6, 0.89], [1.0, 1.0], [1.6, 1.19], [2.0, 1.08], [2.1, 0.9]], "other_bands'_tops_eV": ["1.19"], "moved_with_spin": false, "rise_in_the_cell's_pressure_from_start_to_top_GPa": -0.69}}, {"cell": 2, "barrier_eV": {"PBEsol": 2.51, "RPBE": 2.15}, "end_over_start_eV": {"PBEsol": 2.17, "RPBE": 1.88}, "log10_of_the_hop's_rate_per_s": {"100 °C": {"r²SCAN": -22.1, "PBEsol": -20.9, "RPBE": -16.1, "spread": 6.0}, "400 °C": {"r²SCAN": -6.2, "PBEsol": -5.6, "RPBE": -2.9, "spread": 3.3}}, "in_r²SCAN": {"start's_distance_from_the_void_Å": 1.4, "at_the_start": {"neighbours": {"Al": {"count": 1, "shortest_Å": 2.47, "mean_Å": 2.47}, "Ti": {"count": 7, "shortest_Å": 2.56, "mean_Å": 2.92}}, "charge_e": -1.27, "volume_Å³": 28.5, "moment_μB": 0.0, "cell's_moment_μB": 0.7}, "host_atoms_displaced_over_1_Å_at_the_start": {"Al": 1, "N": 2}, "rise_in_the_cell's_pressure_on_insertion_GPa": 2.28, "estimated_change_at_a_relaxed_volume_eV": {"solution_energy": -0.13, "barrier": -0.2}, "at_the_top": {"neighbours": {"Al": {"count": 1, "shortest_Å": 2.59, "mean_Å": 2.59}, "N": {"count": 3, "shortest_Å": 2.25, "mean_Å": 2.36}, "Ti": {"count": 3, "shortest_Å": 2.72, "mean_Å": 2.81}}, "charge_e": 0.39, "volume_Å³": 23.4, "moment_μB": 0.0, "cell's_moment_μB": 0.8}, "moving_most_across_the_top": "the guest", "at_the_end": {"neighbours": {"Al": {"count": 2, "shortest_Å": 2.72, "mean_Å": 2.83}, "N": {"count": 2, "shortest_Å": 2.23, "mean_Å": 2.34}, "Ti": {"count": 5, "shortest_Å": 2.75, "mean_Å": 3.03}}, "charge_e": 0.36, "volume_Å³": 22.3, "moment_μB": 0.0, "cell's_moment_μB": 0.9}, "jump_Å": 2.45, "neighbours_left_behind": 5, "other_atoms_that_moved_over_1_Å": ["Al 2.5"], "band": [[0.0, 0.0], [0.1, 0.08], [0.3, 0.51], [0.4, 1.2], [0.4, 0.58], [0.4, 0.32], [0.3, 0.22], [0.5, 0.66], [1.1, 1.91], [1.7, 2.58], [2.5, 2.29]], "moved_with_spin": false, "rise_in_the_cell's_pressure_from_start_to_top_GPa": 1.39}}, {"cell": 2, "took_the_site_of_a_host_atom": "Al", "solution_energy_eV": {"r²SCAN": 3.63, "PBEsol": 3.05, "RPBE": 3.44}, "barrier_eV": {"r²SCAN": 4.03, "PBEsol": 3.7, "RPBE": 3.53}, "top_over_the_element_eV": {"r²SCAN": 7.66, "PBEsol": 6.75, "RPBE": 6.97}, "end_over_start_eV": {"r²SCAN": 3.77, "PBEsol": 3.59, "RPBE": 3.25}, "log10_of_the_hop's_rate_per_s": {"100 °C": {"r²SCAN": -41.5, "PBEsol": -37.0, "RPBE": -34.7, "spread": 6.8}, "400 °C": {"r²SCAN": -17.0, "PBEsol": -14.5, "RPBE": -13.3, "spread": 3.7}}, "in_r²SCAN": {"start's_distance_from_the_void_Å": 2.6, "at_the_start": {"neighbours": {"N": {"count": 3, "shortest_Å": 2.08, "mean_Å": 2.25}, "Ti": {"count": 4, "shortest_Å": 3.02, "mean_Å": 3.2}}, "charge_e": null, "moment_μB": 0.0, "cell's_moment_μB": 0.2}, "host_atoms_displaced_over_1_Å_at_the_start": {"Al": 3, "N": 2, "Ti": 1}, "rise_in_the_cell's_pressure_on_insertion_GPa": 3.22, "estimated_change_at_a_relaxed_volume_eV": {"solution_energy": -0.25, "barrier": -0.29}, "at_the_top": {"neighbours": {"Al": {"count": 4, "shortest_Å": 2.57, "mean_Å": 2.69}, "N": {"count": 3, "shortest_Å": 2.14, "mean_Å": 2.31}, "Ti": {"count": 2, "shortest_Å": 2.6, "mean_Å": 2.91}}, "charge_e": 0.08, "volume_Å³": 22.5, "moment_μB": 0.0, "cell's_moment_μB": 0.3}, "moving_most_across_the_top": "the guest", "at_the_end": {"neighbours": {"Al": {"count": 4, "shortest_Å": 2.57, "mean_Å": 2.73}, "N": {"count": 1, "shortest_Å": 2.04, "mean_Å": 2.04}, "Ti": {"count": 4, "shortest_Å": 2.63, "mean_Å": 2.79}}, "charge_e": -0.5, "volume_Å³": 23.2, "moment_μB": 0.0, "cell's_moment_μB": 0.5}, "jump_Å": 3.65, "neighbours_left_behind": 7, "other_atoms_that_moved_over_1_Å": ["N 1.1", "Al 1.1"], "band": [[0.0, 0.0], [0.1, 0.22], [1.2, 1.21], [1.3, 1.54], [1.1, 1.15], [1.2, 1.36], [1.6, 2.17], [2.3, 3.02], [2.9, 4.06], [3.4, 3.93], [3.6, 3.81]], "moved_with_spin": false, "rise_in_the_cell's_pressure_from_start_to_top_GPa": 1.5}}, {"cell": 3, "barrier_eV": {"PBEsol": 1.92, "RPBE": 2.2}, "end_over_start_eV": {"PBEsol": 1.28, "RPBE": 1.74}, "log10_of_the_hop's_rate_per_s": {"100 °C": {"r²SCAN": -18.2, "PBEsol": -13.0, "RPBE": -16.8, "spread": 5.2}, "400 °C": {"r²SCAN": -4.1, "PBEsol": -1.2, "RPBE": -3.3, "spread": 2.9}}, "in_r²SCAN": {"start's_distance_from_the_void_Å": 1.8, "at_the_start": {"neighbours": {"N": {"count": 2, "shortest_Å": 2.33, "mean_Å": 2.43}, "Ti": {"count": 7, "shortest_Å": 2.74, "mean_Å": 2.92}}, "charge_e": -0.26, "volume_Å³": 25.1, "moment_μB": 0.0, "cell's_moment_μB": 0.9}, "host_atoms_displaced_over_1_Å_at_the_start": {"N": 1, "Ti": 1}, "rise_in_the_cell's_pressure_on_insertion_GPa": 2.31, "estimated_change_at_a_relaxed_volume_eV": {"solution_energy": -0.14, "barrier": 0.08}, "at_the_top": {"neighbours": {"Al": {"count": 2, "shortest_Å": 2.88, "mean_Å": 2.89}, "N": {"count": 2, "shortest_Å": 2.21, "mean_Å": 2.25}, "Ti": {"count": 5, "shortest_Å": 2.67, "mean_Å": 2.93}}, "charge_e": 0.42, "volume_Å³": 20.7, "moment_μB": 0.0, "cell's_moment_μB": 0.9}, "moving_most_across_the_top": "Al, 2.9 Å from the guest", "at_the_end": {"neighbours": {"Al": {"count": 2, "shortest_Å": 2.85, "mean_Å": 2.91}, "N": {"count": 2, "shortest_Å": 2.18, "mean_Å": 2.19}, "Ti": {"count": 5, "shortest_Å": 2.65, "mean_Å": 2.96}}, "charge_e": 0.41, "volume_Å³": 21.3, "moment_μB": 0.0, "cell's_moment_μB": 0.6}, "jump_Å": 2.77, "neighbours_left_behind": 5, "other_atoms_that_moved_over_1_Å": ["Al 1.5", "N 1.2", "Al 1.1"], "band": [[0.0, 0.0], [0.1, 0.1], [0.2, 0.27], [0.4, 0.52], [1.1, 1.09], [1.7, 1.51], [2.3, 1.87], [2.6, 2.24], [2.7, 1.88], [2.8, 1.75], [2.8, 1.66]], "other_bands'_tops_eV": ["2.24", "6.98 (unfinished)"], "moved_with_spin": false, "rise_in_the_cell's_pressure_from_start_to_top_GPa": -0.88}}, {"cell": 3, "took_the_site_of_a_host_atom": "Ti", "solution_energy_eV": {"PBEsol": -0.25, "RPBE": -0.12}, "barrier_eV": {"r²SCAN": 1.97, "PBEsol": 1.88, "RPBE": 1.68}, "top_over_the_element_eV": {"r²SCAN": 1.63, "PBEsol": 1.63, "RPBE": 1.56}, "end_over_start_eV": {"r²SCAN": 1.64, "PBEsol": 1.41, "RPBE": 1.41}, "log10_of_the_hop's_rate_per_s": {"100 °C": {"r²SCAN": -13.7, "PBEsol": -12.5, "RPBE": -9.8, "spread": 3.9}, "400 °C": {"r²SCAN": -1.6, "PBEsol": -0.9, "RPBE": 0.6, "spread": 2.2}}, "in_r²SCAN": {"start's_distance_from_the_void_Å": 4.3, "at_the_start": {"neighbours": {"Al": {"count": 1, "shortest_Å": 2.67, "mean_Å": 2.67}, "Ti": {"count": 7, "shortest_Å": 2.79, "mean_Å": 3.01}}, "charge_e": -1.17, "volume_Å³": 31.3, "moment_μB": 0.0, "cell's_moment_μB": 0.7, "atoms_near": "Al -1.39 -0.25 2.27; Ti -2.52 1.15 -0.29; Ti -0.77 -2.54 0.94; Ti -0.11 2.89 0.20; Ti 0.49 -1.93 -2.27; N 0.68 -2.93 -0.58; N -1.33 2.51 -1.33; Ti -2.34 -1.45 -1.54; Ti 1.96 -0.90 2.31; N 2.10 -0.75 -2.26; N 0.37 2.42 2.04; Ti -1.42 1.11 -2.72; N -1.12 -1.03 -3.01; Al 3.31 -0.87 -0.83; N 0.16 -0.45 3.53; N 1.75 3.12 -0.17"}, "host_atoms_displaced_over_1_Å_at_the_start": {"Al": 2, "N": 3, "Ti": 3}, "rise_in_the_cell's_pressure_on_insertion_GPa": 2.14, "estimated_change_at_a_relaxed_volume_eV": {"solution_energy": -0.12, "barrier": -0.3}, "at_the_top": {"neighbours": {"Al": {"count": 1, "shortest_Å": 2.71, "mean_Å": 2.71}, "Ti": {"count": 6, "shortest_Å": 2.62, "mean_Å": 3.03}}, "charge_e": -1.29, "volume_Å³": 35.4, "moment_μB": 0.0, "cell's_moment_μB": 1.9, "atoms_near": "Ti -1.46 1.32 -1.73; Ti 0.48 -2.62 -0.33; Al -0.20 0.06 2.70; N 1.63 2.46 0.84; Ti -2.49 1.63 0.88; Ti -2.82 -1.43 -0.59; N 1.65 -0.52 2.73; Ti 1.04 2.94 -0.95; Ti -1.22 -1.34 -2.78; N -1.90 0.85 2.69; N -1.36 -2.87 -1.24; Ti 2.10 1.34 2.49; N -2.79 -0.14 -2.16; Ti -2.61 -1.10 2.17; N -0.03 2.49 -2.57"}, "moving_most_across_the_top": "the guest", "at_the_end": {"neighbours": {"Al": {"count": 1, "shortest_Å": 2.68, "mean_Å": 2.68}, "Ti": {"count": 6, "shortest_Å": 2.65, "mean_Å": 2.96}}, "charge_e": -1.46, "volume_Å³": 35.9, "moment_μB": 0.0, "cell's_moment_μB": 0.1}, "jump_Å": 2.07, "neighbours_left_behind": 5, "other_atoms_that_moved_over_1_Å": ["Al 1.8"], "band": [[0.0, 0.0], [0.4, 0.32], [0.9, 1.18], [1.4, 1.7], [1.7, 1.93], [2.0, 1.79], [2.1, 1.66]], "other_bands'_tops_eV": ["2.24 (unfinished)", "4.70 (unfinished)", "6.10 (unfinished)"], "moved_with_spin": false, "rise_in_the_cell's_pressure_from_start_to_top_GPa": 1.9}}], "run_times": ["a search for paths on the learned potential PET-MAD-S 1.6 (121 atoms): 7,879 s on 16 vCPUs (AMD EPYC).", "r²SCAN relaxations and elastic bands in our DFT code, for a guest in a void, 10 runs (121 atoms): 24 to 52 s each on one H100.", "searches for saddles and their ends with a learned potential, and not DFT, 6 runs (121 atoms): 21 to 127 s each on one shared H100.", "searches for lower electronic states, and single points in r²SCAN, PBEsol and RPBE, in our DFT code, 7 runs (120 to 121 atoms): 42 to 215 s each on one H100.", "r²SCAN relaxation of an element's crystal in our DFT code (2 atoms): 33 s on 8 vCPUs (AMD EPYC).", "PBEsol relaxation of an element's crystal in our DFT code (2 atoms): 26 s on 8 vCPUs (AMD EPYC).", "RPBE relaxation of an element's crystal in our DFT code (2 atoms): 28 s on 8 vCPUs (AMD EPYC).", "searches for lower electronic states, and single points in r²SCAN, PBEsol and RPBE, in our DFT code, 2 runs (120 atoms): 34 to 71 s each on one H200."]}